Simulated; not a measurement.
{"formula": "Ti2Sb", "space_group": "I4/mmm", "property": "magnetic ground state among collinear orders", "method": {"name": "r²SCAN", "program": "dft", "known_error": "On metals with no moment on V to Ni or in an f shell in our tests, it told rightly whether a magnet has a net moment or is an antiferromagnet in 4 of 7, gave moments to 7 of 18 that have no magnetic order, and made weak magnets' moments several times too large. Its competing phases and elements may have used any of our builds. Put on one zero, their energies agreed within 0.13 meV per atom in nine of ten, but about one magnetic run in fifty ended in another state."}, "notes": ["The moments are spins alone, and a site's is that within a sphere whose radius is about 0.4 of its atom's shortest bond.", "The values with spin–orbit coupling rest on a further run, with no atom moved and the spins started along c. All the others leave it out."], "caution": "Some of these results are doubtful; see the notes after them.", "structure": {"cell": {"a": 3.535, "c": 8.753}, "sites": [["Ti", "4e", 0, 0, 0.3355], ["Sb", "2a", 0, 0, 0]], "relaxed_in": "r²SCAN", "starting_structure": "a calculated one from the Open Quantum Materials Database"}, "values": {"magnetic_order": "antiferromagnetic", "kind_of_order_is_decided_in_this_method": false, "net_moment_μB_per_formula_unit": 0.0, "site_moments_μB": {"Ti": [0.34, -0.34], "Sb": [0.03, -0.03]}, "with_spin_orbit": {"sizes_of_spin_moments_μB": {"Ti": 0.34}}, "without_it_on_the_same_k_points": {"sizes_of_spin_moments_μB": {"Ti": 0.34}}, "list_of_orders": [{"order": "the ground state's order (spins opposed in 4/5 of the Ti–Ti pairs at 2.90 Å and none at 5.86 Å)", "energy_meV_per_magnetic_atom": -2.1}, {"order": "parallel spins", "energy_meV_per_magnetic_atom": 0}, {"order": "spins opposed in 2/5 of the Ti–Ti pairs at 2.90 Å and none at 5.86 Å (0.2 μB on Ti)", "energy_meV_per_magnetic_atom": 14.2}, {"order": "spins opposed in 2/5 of the Ti–Ti pairs at 2.90 Å and all at 5.86 Å (0.2 μB on Ti)", "energy_meV_per_magnetic_atom": 15.5}]}, "ground_state": {"method": "r²SCAN", "program": "dft", "energy_above_hull_meV_per_atom": 60}, "notes_on_the_results": {"notes": ["By their coarse meshes of k-points, the list's energies can be several meV off.", "The crystal lies 60 meV per atom above another structure of this formula, one from our own calculations in space group Cmce.", "The magnetic order is undecided, since the lowest states are too close to rank with confidence. One of them has a net moment of 0.8 μB per formula unit, and the values are for another. Spins are parallel out to 2.88 Å, and opposed in all of the Ti–Ti pairs at 2.91 Å and in none at 3.54 Å. The spins form alternating (100) layers, 1.8 Å apart. DFT often gives a metal weak moments that the real one lacks, so this one's may not be real.", "This is the lowest state found from ten collinear starts. The list's distances and energies, per Ti, are from rougher runs with fewer k-points, on the structure relaxed from parallel spins. With the two compared states relaxed and with the full k-points, this state lies 2.3 meV per Ti below parallel spins. The list leaves out the state without moments, which lies at +18.0."]}}